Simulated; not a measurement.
{"formula": "Ca4LaO(BO3)3", "space_group": "Cm", "property": "the elastic constants, and the bulk, shear and Young's moduli", "method": {"name": "small strains, starting from the crystal as relaxed in BLYP", "program": "our DFT code", "run_in": "BLYP", "as_run": ["Our DFT code strained the relaxed crystal, in BLYP."], "in_general": "The cell is strained slightly along each independent direction, its atoms are relaxed, and the elastic constants are read from the stresses, in the ground state's own method and magnetic order. The moduli are Hill's means for a dense polycrystal at 0 K. They say how a perfect crystal gives at first, and nothing of when it yields or breaks. Our DFT code, VASP or ABINIT gives the forces and stresses, and our own scripts fit the constants to them. Outside our DFT code they also relax the atoms, and they correct VASP's stress for its cutoff."}, "notes": ["Our DFT code strained the relaxed crystal, in BLYP."], "values": {"bulk_modulus_in_GPa": 88, "shear_modulus_in_GPa": 38, "Young's_modulus_in_GPa": 100}, "structure": {"cell": {"a": 8.276, "b": 16.382, "c": 3.681, "beta": 101.39}, "sites": [["Ca", "4b", 0, 0.1146, 0], ["Ca", "4b", 0.1282, 0.32, 0.3382], ["La", "2a", 0.3545, 0, 0.6699], ["B", "2a", 0.7407, 0, 0.3764], ["B", "4b", 0.3095, 0.1971, 0.7528], ["O", "2a", 0.1753, 0, 0.0853], ["O", "2a", 0.5686, 0, 0.2848], ["O", "4b", 0.1576, 0.1702, 0.5567], ["O", "4b", 0.3183, 0.2722, 0.9297], ["O", "4b", 0.3245, 0.4261, 0.4218], ["O", "4b", 0.4505, 0.1494, 0.7652]], "relaxed_in": "BLYP", "starting_structure": "a measured one from the Crystallography Open Database"}, "notes_on_the_results": {"notes": ["Elastic constants in GPa (atoms relaxed under strains of about 1%, x along a and y in the plane of a and b): C₁₁ = 146, C₁₂ = 56.1, C₁₃ = 67.5, C₂₂ = 147, C₂₃ = 55.7, C₃₃ = 145, C₄₄ = 32.2, C₅₅ = 38.0, C₆₆ = 38.2, C₁₅ = 2.6, C₂₅ = 3.9, C₃₅ = 5.2, C₄₆ = 7.7.", "A polycrystal, by Hill's mean: bulk modulus 88.3 GPa, shear modulus 38.2 GPa, Young's modulus 100 GPa, Poisson's ratio 0.31."]}, "run_times": {"this_calculation": ["Our DFT code, BLYP relaxation in a fixed cell for the elastic constants, 9 runs (18 atoms, 81 k-points): from 10 s (5 steps) to 31 s (7 steps) on 16 vCPUs, summing to 2.4 min."]}}